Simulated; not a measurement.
{"formula": "RbBiOsO6", "space_group": "P312", "property": "relaxed structure and formation energy", "method": {"name": "r²SCAN", "program": "dft", "known_error": "On oxides and halides in our tests, it missed measured formation enthalpies by 0.07 eV per atom and volumes by 1% on average. Its competing phases and elements may have used any of our builds. Put on one zero, their energies agreed within 0.13 meV per atom in nine of ten, but about one magnetic run in fifty ended in another state."}, "notes": ["A learned potential took the relaxation's first steps, and DFT finished it. No distortion of lower symmetry was looked for, except any that an order of spins or orbitals brings, so the crystal may be unstable against one.", "The values with spin–orbit coupling rest on a further run, with no atom moved. All the others leave it out. In our tests on four compounds of Pb, formation energies lay 0.12 eV per atom below measured enthalpies on average without the coupling, and 0.03 below with it.", "The hull is built from a list of measured and predicted phases of these elements, in the same method. Most of those were relaxed by a learned potential and then loosely by DFT, which in a few left the potential's cell as it was.", "In our tests the cohesive energies of 22 transition metals missed by 0.4 eV per atom on average, and a compound carries its elements' errors in proportion.", "Without spin–orbit coupling, which lowers free atoms of Tl, Pb, Bi and Po, the cohesive energy is too high.", "The formation energy is relative to bcc Rb, rhombohedral Bi, hcp Os and O₂ molecules.", "Our list of phases has no other structure of this formula, so none was compared.", "With spin–orbit coupling a gap in r²SCAN is usually too narrow, so it needn't be nearer the real one than the gap without."], "structure": {"cell": {"a": 5.603, "c": 6.072}, "sites": [["Rb", "1a", 0, 0, 0], ["Bi", "1d", "1/3", "2/3", 0.5], ["Os", "1f", "2/3", "1/3", 0.5], ["O", "6l", 0.4063, 0.0509, 0.6777]], "relaxed_in": "r²SCAN", "before_relaxation": {"source": "a calculated one from the Alexandria database", "space_group": "P312", "cell": {"a": 5.692, "c": 6.144}, "sites": [["Rb", "1a", 0, 0, 0], ["Bi", "1d", "1/3", "2/3", 0.5], ["Os", "1f", "2/3", "1/3", 0.5], ["O", "6l", 0.4092, 0.0509, 0.679]]}}, "values": {"formation_energy_eV_per_atom": -1.224, "energy_above_hull_meV_per_atom": 82, "cohesive_energy_eV_per_atom": 4.36, "band_gap_eV": 0.82, "gap_is_direct": false, "least_direct_gap_eV": 0.99, "density_g_per_cm3": 5.84, "volume_Å3_per_atom": 18.34, "magnetic_order": "none", "formation_energy_with_spin_orbit_eV_per_atom": -1.169, "band_gap_with_spin_orbit_eV": 0.63, "least_direct_gap_with_spin_orbit_eV": 0.82, "dimensions_of_bonding": 3, "is_polar": false, "nearest_neighbours_Å": {"Os–O": 1.87, "Bi–O": 2.26, "Rb–O": 2.91}, "neighbours": {"Rb": "6 O at 2.91 Å [RbO₆ octahedron, angles 80 to 107°]", "Bi": "6 O at 2.26 Å", "Os": "6 O at 1.87 Å [OsO₆ octahedron, angles 86 to 95°]", "O": "1 Os at 1.87 Å, 1 Bi at 2.26 Å (Os–O–Bi 103°) and 1 Rb at 2.91 Å"}, "shortest_distances_of_other_pairs_Å": {"Bi–Os": 3.23}, "lowest_mixture_of_other_formulas": [{"formula": "Rb3Os2O9", "space_group": "R-3c", "share_of_atoms": 0.518, "formation_energy_eV_per_atom": -1.455, "structure_is_from": "Alexandria"}, {"formula": "Bi4O7", "space_group": "P-1", "share_of_atoms": 0.204, "formation_energy_eV_per_atom": -1.197, "structure_is_from": "the Materials Project"}, {"formula": "OsO4", "space_group": "C2/c", "share_of_atoms": 0.185, "formation_energy_eV_per_atom": -1.023, "structure_is_from": "the Materials Project"}, {"formula": "Bi2O3", "space_group": "P2_1/c", "share_of_atoms": 0.093, "formation_energy_eV_per_atom": -1.284, "structure_is_from": "the Materials Project"}], "energy_above_that_mixture_meV_per_atom": 82}, "notes_on_the_results": {"notes": ["Through its 6 O, Bi shares edges with 3 Os. Through its 6 O, Os shares edges with 3 Bi. That count leaves out Rb.", "No moments survive from a start with parallel spins.", "The band gap is indirect, from a point near k = (0.34, 0.31, 0.16) to a point near k = (0.17, 0.15, 0.04). The least direct gap lies at a point near k = (0.65, −0.33, 0.03). Here k is in the reciprocal axes of the conventional cell.", "Spin–orbit coupling changes the gap by at most a third, and on average narrows the direct gaps by under a third of the least one, so the bands are taken not to be inverted by it.", "At its size, the gap in r²SCAN is typically 20 to 40% too narrow, by our tests, and can be under half the real one."]}, "run_times": {"relaxation_and_ground_state": ["The learned potential PET-MAD, first guess at the structure, which DFT may not use (9 atoms): 12 s on 4 vCPUs (AMD EPYC).", "r²SCAN single point, 4 runs (9 atoms): from 9 s (81 k-points) to 20 s (294 k-points) on 4 vCPUs (Intel Xeon), summing to 63 s.", "r²SCAN relaxation (9 atoms, 150 k-points, 6 steps): 23 s on 4 vCPUs (Intel Xeon).", "r²SCAN single point with band energies, 3 runs (9 atoms, 150 k-points): from 26 s (bands at 56 k-points) to 40 s (bands at 115 k-points) on 4 vCPUs (Intel Xeon), summing to 95 s.", "r²SCAN+SOC single point with band energies, 2 runs (9 atoms, 81 k-points): 6 s (with a search for the band edges over many further k-points) and 9 s (bands at 12 k-points) on 16 vCPUs.", "Together these used 17 vCPU-minutes."]}}